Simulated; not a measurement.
{"formula": "Y3NiAlS7", "space_group": "P6_3", "property": "orbital make-up of the electronic states", "method": {"name": "r²SCAN, with Löwdin's projections of the states", "program": "our DFT code", "known_error": "In our tests on 61 crystals, our DFT code and VASP agreed within 0.05 eV on a centre and 1 point on a share nine times in ten, but another choice of orbitals often changes a share by 10 to 60% of itself, and typically moves a centre by 0.1 eV, or by 0.3 for an early metal's d and 0.7 for a metal's p."}, "notes": ["Our DFT code projects the states on free atoms' orbitals, made orthogonal by Löwdin's method, and our own script averages over energy, so counts and shares are approximate.", "A shell's centre is the mean energy of the middle 80% of its filled states, over all its element's atoms, and its marks are the means around their 10% and 90% points. Its count includes its share of the bonds, so a formally empty shell has one too.", "Energies are from the valence-band top, and states are counted down to −12 eV, or −17 for Y 4d, Al 3p and S 3p. A shell may have gaps between its marks, so its centre is a mean and needn't be a level. Weight in a distant band can pull a mark far out, and the centre too.", "The shares of the highest filled and the lowest empty state are means over any states that are degenerate with them. Those within 0.3 eV can differ, since a flatter band nearby can outweigh that state.", "The rest of the states lies in shells that aren't named, such as most elements' outer s, or in no orbital, as between the atoms. Most metals' empty p shells aren't projected on, so their neighbours' counts and shares take in part of that weight.", "The d shell of Y is wide enough to take in part of the neighbours' states, so its weight in the filled states can be too high.", "The remaining notes are on the crystal's structure and ground state.", "r²SCAN can choose the wrong magnetic order, or give one to a crystal that really has none."], "caution": "The crystal's structure or ground state is in some doubt; see the notes after the results.", "structure": {"cell": {"a": 9.577, "c": 6.148}, "sites": [["Y", "6c", 0.1545, 0.3769, 0], ["Ni", "2a", 0, 0, 0.3337], ["Al", "2b", "1/3", "2/3", 0.4258], ["S", "2b", "1/3", "2/3", 0.7882], ["S", "6c", 0.0906, 0.5693, 0.2717], ["S", "6c", 0.1003, 0.2315, 0.5944]], "relaxed_in": "r²SCAN", "starting_structure": "a calculated one from the Materials Project"}, "values": {"filled_shells": {"Y 4d": {"electrons_per_atom": 1.7, "centre_eV": null, "lower_mark_eV": null, "upper_mark_eV": -1.2}, "Ni 3d": {"electrons_per_atom": 8.5, "centre_eV": -2.22, "lower_mark_eV": -4.2, "upper_mark_eV": -0.8}, "Al 3p": {"electrons_per_atom": 1.6, "centre_eV": null, "lower_mark_eV": null, "upper_mark_eV": -1.9}, "S 3p": {"electrons_per_atom": 4.8, "centre_eV": -2.5, "lower_mark_eV": -4.6, "upper_mark_eV": -0.8}}, "shares_within_0.3_eV_of_the_valence_band_top_percent": {"S 3p": 72, "Ni 3d": 20, "Y 4d": 5, "the rest": 3}, "shares_within_0.3_eV_of_the_conduction_band_bottom_percent": {"Ni 3d": 62, "S 3p": 24, "Y 4d": 9, "the rest": 5}, "shares_of_the_highest_filled_state_percent": {"S 3p": 77, "Ni 3d": 17, "Y 4d": 4, "the rest": 2}, "shares_of_the_lowest_empty_state_percent": {"Ni 3d": 63, "S 3p": 21, "Y 4d": 10, "the rest": 6}}, "ground_state": {"method": "r²SCAN", "program": "our DFT code", "energy_above_hull_meV_per_atom": 3, "magnetic_order": "antiferromagnetic"}, "notes_on_the_results": {"notes": ["Part of Y 4d lies far down, among the s bands, which pull its lower mark down to −12.2 eV, and can pull its centre too, which comes out at −3.78 eV, so neither is given as a value.", "Part of Al 3p lies far down, among the s bands, which pull its lower mark down to −12.4 eV, and can pull its centre too, which comes out at −6.83 eV, so neither is given as a value.", "The remaining notes are on the crystal's structure and ground state.", "Without a U, the gap in r²SCAN of a compound with moments on an open d shell can be several times too narrow."]}, "run_times": {"this_property": ["Our DFT code, r²SCAN single point with density of states (24 atoms, 36 k-points, 441-point k-mesh for the density of states, spin-polarised): 2.4 min on 16 vCPUs (AMD EPYC)."]}}